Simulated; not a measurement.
{"formula": "Te", "space_group": "R-3", "property": "refractive index and optical absorption", "method": {"name": "r²SCAN+rVV10 by independent particles, moved to HSE06's gap, without excitons, local fields, phonons or spin–orbit coupling", "program": "dft", "known_error": "In our tests on three crystals of molecules or rare-gas atoms the refractive index was 6 to 9% too high, partly because their relaxed cells are denser than the measured ones."}, "notes": ["Local fields, which are strong in a molecule or a molecular ion, would lower the index most along its bonds, and can halve the birefringence. If p, d or f levels of Te form a band edge, spin–orbit coupling mixes them, which can brighten a weak or forbidden transition, though not one that parity forbids, and can shrink the spread between polarisations.", "The onsets rest on HSE06's gap, which is too narrow in such crystals, and leave out excitons, which lower a real edge and so take back much of that error, or reverse it. In our two tests, that gap lay 0.3 and 0.4 eV above the measured edge of absorption.", "Coordinates of k are in the reciprocal axes of the conventional cell.", "The remaining notes are on the crystal's structure and ground state.", "Without spin–orbit coupling, a narrow gap in r²SCAN+rVV10 of a compound of Sb, Te, Hg or Tl can be too wide as well as too narrow."], "caution": "Some of these results are doubtful; see the notes after them.", "structure": {"cell": {"a": 12.228, "c": 4.813}, "sites": [["Te", "18f", 0.0377, 0.2191, 0.1476]], "relaxed_in": "r²SCAN+rVV10", "starting_structure": "a calculated one from the Alexandria database"}, "values": {"refractive_index_at_long_wavelengths": 5.35, "electronic_permittivity": 28.6, "refractive_index_at_589_nm": 4.85, "refractive_index_at_589_nm_by_polarisation": {"across c": 5.18, "along c": 4.17}, "birefringence_at_long_wavelengths": 1.536, "birefringence_at_589_nm": 1.009, "abbe_number": null, "onset_of_direct_absorption_at_1_per_μm_eV": 1.03, "onset_above_band_gap_eV": 0.14, "onset_of_direct_absorption_at_10_per_μm_eV": 1.15, "direct_absorption_at_589_nm_per_μm": 99, "efficiency_of_an_ideal_solar_cell_0.5_μm_thick_by_direct_absorption_percent": 25.9}, "measured": ["Measured on Te (P3221): electronic permittivity 23 (in the basal plane, handbook value).", "Measured on Te (P3221): electronic permittivity 36 (along c, handbook value).", "Measured on Te (P3121): electronic permittivity 38 (along c, 298 K).", "Measured on Te (P3121): refractive index 4.8 (single crystal, at 10600 nm, light polarisation listed as parallel, [100] acoustic wave).", "Measured on Te (P3121): refractive index 4.7979 (at 10600 nm, in the basal plane).", "Measured on Te (P3121): refractive index 6.246 (single crystal, at 10000 nm, along c, 298 K).", "Measured on Te (P3121): refractive index 4.801 (single crystal, at 8500 nm, in the basal plane, 298 K).", "Measured on Te (P3121): refractive index 4.8 (in the basal plane, 300 K).", "Measured on Te (P3121): refractive index 6.18 (single crystal, at 28000 nm, along c, 293 K).", "Measured on Te (P3121): size of the birefringence 1.45 (single crystal)."], "ground_state": {"method": "r²SCAN+rVV10", "program": "dft", "energy_above_hull_meV_per_atom": 27, "magnetic_order": "none"}, "notes_on_the_results": {"notes": ["Every transition is moved up by 0.32 eV, which makes the least direct gap 1.02 eV, as in HSE06. The band gap in HSE06 is 0.89 eV, and without phonons nothing is absorbed between the two.", "The transition across r²SCAN+rVV10's least direct gap, at a point near k = (0.04, 0.01, 0.34), is weak: its Kane energy 2|p|²/m is 0.86 eV, as a mean over polarisations (1.3 across c and 0.01 along c). The first transition at that point whose mean Kane energy is 1 eV or more lies 0.27 eV higher.", "Some polarisation reaches 1 per μm at 1.02 eV, and at 1.13 eV all of them do, a spread of 0.11 eV. By axis, it is first reached at 1.02 eV across c and 1.13 eV along c.", "Up to 8 eV, the mean ε₂, smoothed, has a peak of 56 at 1.7 eV.", "Light of 589 nm lies above the direct gap, so the index there is the real part of a complex one, which we haven't tested and which can change fast with the wavelength. The mean index doesn't rise from 656 nm to 486, where it is 5.54 and 3.49, so it has no Abbe number.", "Sunlight (AM1.5G) offers 52.1 mA/cm² above the band gap of 0.89 eV, of which a film 500 nm thick on a mirror, with no reflection at its front, absorbs 46.6 by direct transitions. With only the radiative loss of a perfect absorber with that gap, a film's efficiency would be 25.9%.", "Spin–orbit coupling, which is left out, narrows the least direct gap by 0.13 eV, and may move the onsets by as much.", "The remaining notes are on the crystal's structure and ground state.", "The crystal lies 27 meV per atom above another structure of this formula, a measured one (COD 9008580) in space group P3_221, whose strongest bonds, judged by their lengths, form chains."]}, "run_times": {"this_property": ["HSE06 single point with band energies (6 atoms, 112 k-points, bands at 14 k-points): 26 s on 16 vCPUs (AMD EPYC).", "r²SCAN+rVV10 single point with independent-particle optics, 2 runs (6 atoms, 200 k-points): 19 s (1 k-point for the optics, 11 empty bands) and 66 min (37 empty bands) on 4 vCPUs (AMD EPYC).", "Together these used 4.5 vCPU-hours."]}}